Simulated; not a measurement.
{"formula": "Ni2NbIn", "space_group": "Fm-3m", "property": "relaxed structure and formation energy", "method": {"name": "r²SCAN", "program": "dft", "known_error": "On alloys and other crystals with few anions or none in our tests, it missed measured formation enthalpies by 0.05 eV per atom and volumes by 1.5% on average. Its competing phases and elements may have used any of our builds. Put on one zero, their energies agreed within 0.13 meV per atom in nine of ten, but about one magnetic run in fifty ended in another state."}, "notes": ["A learned potential took the relaxation's first steps, and DFT finished it. No distortion of lower symmetry was looked for, except any that an order of spins or orbitals brings, so the crystal may be unstable against one.", "The hull is built from a list of measured and predicted phases of these elements, in the same method. Most of those were relaxed by a learned potential and then loosely by DFT, which in a few left the potential's cell as it was.", "In our tests the cohesive energies of 22 transition metals missed by 0.4 eV per atom on average, and a compound carries its elements' errors in proportion.", "The states at the Fermi level are averaged over about 0.1 eV.", "Our list of phases has no other structure of this formula, so none was compared."], "values": {"formation_energy_eV_per_atom": -0.204, "energy_above_hull_meV_per_atom": 51, "cohesive_energy_eV_per_atom": 4.74, "band_gap_eV": 0.0, "states_at_fermi_level_per_eV_per_atom": 0.54, "unenhanced_sommerfeld_coefficient_mJ_per_K2_per_mol_of_atoms": 1.28, "density_g_per_cm3": 9.33, "volume_Å3_per_atom": 14.46, "magnetic_order": "none", "dimensions_of_bonding": 3, "is_polar": false, "nearest_neighbours_Å": {"Ni–In": 2.66, "Ni–Nb": 2.66}, "neighbours": {"Ni": "4 Nb at 2.66 Å, 4 In at 2.66 Å and 6 Ni at 3.07 Å", "Nb": "8 Ni at 2.66 Å and 6 In at 3.07 Å", "In": "8 Ni at 2.66 Å and 6 Nb at 3.07 Å"}, "lowest_mixture_of_other_formulas": [{"formula": "Nb2Ni2In", "space_group": "P4_2/mnm", "share_of_atoms": 0.446, "formation_energy_eV_per_atom": -0.256, "structure_is_by_analogy": true}, {"formula": "NbNi3", "space_group": "Pmmn", "share_of_atoms": 0.286, "formation_energy_eV_per_atom": -0.281, "structure_is_from": "the Materials Project"}, {"formula": "Ni2In3", "space_group": "P-3m1", "share_of_atoms": 0.268, "formation_energy_eV_per_atom": -0.223, "structure_is_from": "the Materials Project"}], "energy_above_that_mixture_meV_per_atom": 51}, "structure": {"cell": {"a": 6.139}, "sites": [["Ni", "8c", 0.25, 0.25, 0.25], ["Nb", "4a", 0, 0, 0], ["In", "4b", 0.5, 0.5, 0.5]], "relaxed_in": "r²SCAN", "before_relaxation": {"source": "a calculated one from the Alexandria database", "space_group": "Fm-3m", "cell": {"a": 6.201}, "sites": [["Ni", "8c", 0.25, 0.25, 0.25], ["Nb", "4a", 0, 0, 0], ["In", "4b", 0.5, 0.5, 0.5]]}}, "notes_on_the_results": {"notes": ["The formation energy is relative to ferromagnetic fcc Ni, bcc Nb and tetragonal In.", "The relaxed crystal is itself among the listed phases, one built by analogy.", "No lower state came from starting with parallel or opposed spins."]}, "run_times": {"relaxation_and_ground_state": ["The learned potential PET-OMat, first guess at the structure, which DFT may not use (4 atoms): 8 s on 4 vCPUs (AMD EPYC).", "r²SCAN single point, 10 runs: from 4 s (4 atoms, 8×8×8 k-mesh, light settings) to 12 s (8 atoms, 256 k-points, spin-polarised, light settings) on 4 vCPUs (AMD EPYC), summing to 76 s.", "r²SCAN relaxation, 2 runs (4 atoms, 4 steps): 8 s (9×9×9 k-mesh) and 11 s (15×15×15 k-mesh) on 4 vCPUs (AMD EPYC).", "r²SCAN single point with band energies (4 atoms, 9×9×9 k-mesh, bands at 132 k-points): 7 s on 4 vCPUs (AMD EPYC).", "Together these used 7.3 vCPU-minutes."]}}